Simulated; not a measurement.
{"formula": "Ga2NpF6", "space_group": "P-3m1", "property": "Bader charges", "method": {"name": "r²SCAN+rVV10, with Bader's analysis of the density", "program": "our DFT code", "known_error": "In our tests on over 100 crystals, our DFT code's and VASP's mean charges of an element differed by 0.01 e in the median, and by about 0.3 e at most, in perchlorates, where our DFT code's match a calculation with all the electrons."}, "notes": ["A Bader charge is not an oxidation state: in a salt it's usually smaller, and in an alloy it also counts how the atoms share the space.", "Our own script averages the atoms' charges, and gives any maximum of the density on a bond between two like atoms of a non-metal or metalloid to those atoms.", "The values leave out spin–orbit coupling.", "The remaining notes are on the crystal's structure and ground state.", "A partly filled 5f shell has several states in r²SCAN, and a calculation can end in one that is up to 0.1 eV per atom above the lowest, with another gap and another ranking of the magnetic orders.", "The ground state's moments on neptunium are the spins alone, without the orbital moments that spin–orbit coupling brings. The real moments on neptunium, and their order, may be quite different, or they may vanish.", "r²SCAN puts the filled 5f levels of neptunium too high and the empty ones too low, so the real gap may be much wider than r²SCAN's, as it was by 1.5 to 2 eV in our tests of three dioxides. Spin–orbit coupling, which is left out, splits the 5f bands of neptunium, and may change the band gap markedly.", "r²SCAN+rVV10 can choose the wrong magnetic order, or give one to a crystal that really has none."], "values": {"mean_charges_e": {"Ga": 0.88, "Np": 2.79, "F": -0.76}, "mean_basin_volumes_Å3": {"Ga": 24.8, "Np": 17.2, "F": 17.2}}, "structure": {"cell": {"a": 5.827, "c": 6.071}, "sites": [["Ga", "2d", "1/3", "2/3", 0.4324], ["Np", "1a", 0, 0, 0], ["F", "6i", 0.1744, 0.8256, 0.2101]], "relaxed_in": "r²SCAN+rVV10", "starting_structure": "a calculated one from the Alexandria database"}, "ground_state": {"method": "r²SCAN+rVV10", "program": "our DFT code", "energy_above_hull_meV_per_atom": 288, "magnetic_order": "antiferromagnetic"}, "notes_on_the_results": {"notes": ["The basins leave out 5% of the cell, where the density is under 0.001 electrons per bohr³."]}, "run_times": {"this_property": ["Our DFT code, r²SCAN+rVV10 single point with Bader charges (18 atoms, 144 k-points, spin-polarised): 21 s on 16 vCPUs (AMD EPYC)."]}}